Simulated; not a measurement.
{"property": "core-level binding energies and their shifts (XPS)", "surface": "Ru(0001), with a quarter layer of O in hcp hollows (2×2)", "species": "HI (hydrogen iodide), adsorbed whole. Its I is bonded to 1 Ru of the surface.", "structure_from": "r²SCAN+rVV10 in our DFT code relaxed it, after a search with a learned potential. It's the lowest structure found in which the adsorbate stays whole, but the search also met a lower product of a reaction. In that functional it lies at -1.04 eV from the clean slab and the free adsorbate.", "series": ["Core levels after adsorption of the hydrogen halides on Ru(0001), with a quarter layer of O in hcp hollows (2×2), changing the halogen", "Core levels after adsorption of HI on the metals, nitrides and oxides that meet in selective deposition, changing the surface", "Core levels after adsorption of HI on Ru(0001), changing how the surface is ended"], "slab": "The slab was cut from the bulk crystal, with 4 atomic layers. The lowest 2 are held at the bulk's places. Here its cell has 64 Ru, 4 O, I and H in all, on 1.01 nm², which makes 0.99 of the added species per nm².", "definition": "A binding energy is the energy that takes one electron out of that atom's core shell, with the other electrons relaxed and the nuclei held, as in the main line of an X-ray photoelectron spectrum (XPS). It counts from the Fermi level. For a shift from a gas, the clean face's work function is added. A shift is this line less the other, so that a positive one is a higher binding energy. Its initial-state part is the change in the depth of the shell's Kohn–Sham level without a hole, and its final-state part is the rest, which is negative where the hole is better screened. Satellites, multiplets and vibrations are left out.", "method": "Plane-wave PAW DFT in VASP 6.6.1, in r²SCAN, RPBE and PBEsol, all on that one structure, with a cutoff of 450 eV, real-space projectors, Gaussian smearing of 0.15 eV, a shifted 3×3 mesh, and the Coulomb kernel cut off across the vacuum. The PAW files are Ru, O, I and H. Each energy is the difference of two self-consistent total energies, with and without the hole (ΔSCF). The hole is spherical and has no spin, and the rest of the core is frozen. The runs have no spin. The electron goes to the Fermi level. Our own classical correction, for a charge and its mirror image with the calculated dipole, takes out the repulsion of the hole's periodic images. Charges are Bader's, from critic2, and count the hole's own. They're only a rough guide to a shift, since a hole makes its atom's basin swell, and the border between two atoms of one element moves easily. So a species' gain of Bader electrons overstates what the hole draws from the slab, most of all where its atom is bonded to the surface. A bond here is a distance within about 0.4 Å of the sum of two covalent radii.", "scale": "The calculation gives only differences, so each functional is made to match one measured line of each element, which no shift depends on: I 3d5/2 at 627.56 eV in HI gas (as given by Beach, 1985); Ru 3d5/2 at 280 eV from the Fermi level in ruthenium (as given by the X-Ray Data Booklet).", "known_errors": "Our lab check was on faces of metals, clean and with atoms or small molecules. r²SCAN missed 19 measured shifts of the substrate's own top atoms by 0.07 eV on average, or 20% of their mean size (RPBE by 0.06 eV and PBEsol by 0.06 eV), and by 0.1 at most, and had the right sign in 15 of the 15 of 0.2 eV or more. It missed 34 binding energies by 0.20 eV on average, or 0.05% (RPBE by 0.26 eV and PBEsol by 0.27 eV), and by 0.7 at most. In a change of those from one species or surface to another it missed by 0.29 eV, or 23% of the changes' mean size. That met our own marks. It had no case like this one, with such a species on this sort of substrate, so these values' errors may be larger. On the molecules by which we chose the PAW files, r²SCAN's shifts differed on average from those of all-electron PySCF, whose whole core relaxes, by 0.05 eV for I (1%; 3 molecules; 0.32 eV in the final-state part alone) and 0.34 eV for Ru (5%; 3 molecules; 0.07 eV in the final-state part alone). In tests on Al, Cu or Ru, a line moved by 0.02 eV on average and 0.07 at most with the holes twice as far apart, at the same coverage (6 holes, in PBEsol); by 0.01 eV on average and 0.02 at most with a finer k-mesh (6 holes, in PBEsol); by 0.04 eV on average and 0.14 at most with a cutoff of 600 eV and exact projectors (6 holes, in r²SCAN). At the top of a tall species the holes' distance moved one by 0.11 eV. No thicker slab of a metal was tested. No shift of a surface species from a free molecule was checked against measurements, and such a one also has the error of the face's vacuum level. The lines are for this coverage, and include the field of the species in the other cells. In three PBEsol tests outside metals, a quarter of the coverage moved a line by 0.14 to 0.37 eV, or 14 to 27% of the species' change to the vacuum level. A line also depends on its structure: bonds 0.02 Å shorter moved one molecule's Hf 4f by 0.22 eV.", "substrate": {"about": "Its own lines are of a hole in a supercell of 96 atoms of the bulk crystal, at the slab's calculated lattice. The scales' crystals have lattices of their own, so even a pure metal's line can differ a little from the one that sets its scale.", "binding_energy_eV": {"Ru 3d5/2": {"r²SCAN": 279.99, "RPBE": 280.0, "PBEsol": 279.99}}, "clean_face's_work_function_eV": {"r²SCAN": 5.21, "RPBE": 5.02, "PBEsol": 5.3}, "work_function_with_the_species_in_r²SCAN_eV": 4.62}, "lines": [{"line": "I 3d5/2", "atom": "I1", "which_is": "I in HI, bonded to H, and to Ru of the surface", "atoms_like_it_with_itself": 1, "bond_lengths_ang": {"H": [1.64], "surface Ru": [2.72]}, "height_over_the_clean_face's_outermost_heavy_atom_ang": 1.5, "binding_energy_eV": {"r²SCAN": 620.76, "RPBE": 620.74, "PBEsol": 620.68}, "shifts": [{"from": "free HI's I bonded to H", "eV": {"r²SCAN": -1.59, "RPBE": -1.8, "PBEsol": -1.57}, "initial-state_part_in_r²SCAN_eV": 1.66, "final-state_part_in_r²SCAN_eV": -3.25}], "in_r²SCAN": {"bader_charge_without_and_with_the_hole_e": [0.18, 0.36], "species'_gain_of_bader_electrons_with_the_hole": 0.71, "correction_for_the_hole's_images_already_included_eV": -0.02}}, {"line": "Ru 3d5/2", "atom": "Ru2", "which_is": "surface Ru bonded to 9 Ru, and to I of the species", "atoms_like_it_with_itself": 1, "bond_lengths_ang": {"Ru": "2.58 to 2.72", "species I": [2.72]}, "height_over_the_clean_face's_outermost_heavy_atom_ang": -1.2, "binding_energy_eV": {"r²SCAN": 279.59, "RPBE": 279.62, "PBEsol": 279.64}, "shifts": [{"from": "the substrate's own line", "eV": {"r²SCAN": -0.41, "RPBE": -0.37, "PBEsol": -0.35}, "initial-state_part_in_r²SCAN_eV": -0.4, "final-state_part_in_r²SCAN_eV": -0.01}], "in_r²SCAN": {"bader_charge_without_and_with_the_hole_e": [-0.02, -0.3], "correction_for_the_hole's_images_already_included_eV": 0.0}}], "agreement_of_the_functionals": {"shifts_whose_sign_they_agree_on": 2, "shifts_whose_sign_they_disagree_on": 0, "their_mean_span": "0.14 eV, or 14% of the shifts' mean size"}, "clean_face's_top_atoms'_binding_energies_in_r²SCAN_eV": ["Ru bonded to O and 9 Ru, 1.1 Å deep: 280.10", "Ru bonded to 9 Ru, 1.2 Å deep: 279.49", "Ru bonded to 12 Ru, 3.2 Å deep: 280.20"], "structure": {"about": "In Å, with z along the outward normal. The atoms with lines are numbered, and the rest of the species and the slab's nearest atoms follow.", "cell_ang": [[10.788, 0.0, 0.0], [-5.394, 9.343, 0.0], [0.0, 0.0, 20.0]], "atoms": ["I1 0.00 0.00 0.00", "Ru2 0.03 -0.01 -2.72", "H 1.40 -0.81 0.28", "O 2.72 -1.57 -1.52", "Ru 0.02 -1.59 -4.76", "Ru 1.39 0.78 -4.76", "Ru -1.36 0.79 -4.76", "Ru 1.30 -2.40 -2.68", "Ru 2.73 0.08 -2.68", "Ru -1.25 -2.40 -2.67", "Ru 1.46 2.29 -2.67", "Ru -2.69 0.08 -2.67", "Ru -1.41 2.30 -2.67", "O -2.68 -1.58 -1.54", "O 0.03 3.11 -1.54"]}, "run_times": ["the ground state of a slab in VASP, in PBEsol and then RPBE and then r²SCAN (70 atoms): 1,694 s on 16 vCPUs (AMD EPYC).", "a core hole of a slab in VASP, in PBEsol and then RPBE and then r²SCAN, 2 runs (70 atoms): 1,550 to 2,432 s each on 16 vCPUs (AMD EPYC)."]}